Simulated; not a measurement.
{"reaction": "GeH4 + NH3 → GeH3(NH2) + H2", "what": "Exchange of H in germane with NH3, in the gas", "ligands": {"NH2": "amido"}, "about": "Each species is calculated as one uncharged molecule in vacuum, in its lowest form found, whatever its form in a real solid, liquid or vapour. Molecules are chosen to fill series, and some have never been made.", "series": ["Exchange of H in MH4 with NH3, in the gas", "Exchange of X in GeX4 with NH3, in the gas", "Exchange of H in GeH4 with a co-reactant, in the gas"], "method": {"program": "The DFT code, in Gaussian basis sets, with all electrons and scalar relativity (X2C).", "structures": "Shapes, conformers and spins were searched with the learned potential OrbMol-v2. The lowest few of each spin were then relaxed in PBE0-D3(BJ), which also gave the harmonic vibrations. That used x2c-TZVPPall on C and H, and the energies' basis on other atoms.", "energies": "Single points on those structures, each with a search for lower electronic states, in x2c-TZVPPall (quadruple zeta from K on) with added diffuse functions, and with no counterpoise correction. Open shells are unrestricted, and so is a singlet where that lowers it. Each species has the spin that is lowest in ωB97M-V, which is the main method. ωB97M(2) is a double hybrid.", "CCSD(T)": "On restricted Hartree–Fock orbitals, in x2c-TZVPPall, plus MP2's change on going to x2c-QZVPPall with added diffuse functions. Hf to Hg instead have cc-pwCVTZ-PP and cc-pwCVQZ-PP, with core potentials. The valence is correlated, with any shells just under it, and the rest is frozen. It isn't extrapolated to a complete basis.", "thermal_terms": "An ideal gas at 1 bar, of rigid rotors with PBE0-D3(BJ)'s unscaled harmonic vibrations. The entropy of modes under about 100 cm⁻¹ is damped by Grimme's formula. Only one conformer counts, so entropies and free energies of floppy molecules are rough. All the methods share these terms, and the spin–orbit shift.", "charges_and_bond_orders": "Intrinsic charges and spin populations come from the DFT code's own form of intrinsic atomic orbitals, and bond orders are Wiberg–Mayer indices in similar orbitals.", "spin_orbit_coupling": "Only degenerate radicals' first-order lowering is counted, from their PBE0 orbitals, or for a free atom from the DFT code's built-in PBE atom."}, "check_against_measurements": "This reaction counts as unchecked, as the check had too few cases like it. On 30 measured exchange enthalpies (nearly all the mean, per ligand, of replacing all of a centre's halides, methyls or hydrides with HF or water), ωB97M-V is off by a mean of 5 kJ/mol (11%), and passes the marks that were set beforehand.", "check_of_the_search": "Of 139 random reactions that were searched again, with 2.5 times the effort and other random starts, 0 of 263 species and 2 of 32 saddles came out over 4 kJ/mol lower. The largest fall in a barrier was 41 kJ/mol (13%). The reaction enthalpies moved by a mean of 0.1 kJ/mol (0.04%). That leaves out 1 whose repeat hadn't ended.", "products_less_reactants": {"enthalpy_at_298_K_kJ_per_mol": {"ωB97M-V": 20.3, "PBE0-D3(BJ)": 22.8, "r²SCAN-D4": 18.4, "ωB97M(2)": 18.6, "CCSD(T)": 17.4}, "agreement": "The 5 values agree on its sign. They span 5 kJ/mol, or 26% of ωB97M-V's.", "its_parts_kJ_per_mol": {"ωB97M-V electronic energy": 32.3, "spin–orbit shift": 0.0, "PBE0-D3(BJ) zero-point energy": -13.7, "heating to 298 K": 1.6}, "PBE0-D3(BJ)_entropy_at_298_K_J_per_mol_K": -4, "ωB97M-V_Gibbs_energy_at_1_bar_kJ_per_mol": {"298 K": 21, "500 K": 21, "700 K": 20}, "D3(BJ)_dispersion's_part_of_PBE0's_value_kJ_per_mol": -2.4}, "barrier": {"path": "One step, in the reactant's spin, in which one molecule of the co-reactant binds to the centre, and passes a hydrogen to the leaving ligand's donor atom. No other mechanism was searched, and one may be faster. Any complex of the two reactants isn't calculated here. Where a Lewis acid meets a base such as NH3 or H2O, the barrier from their complex can be higher by 100 kJ/mol or more.", "search": "It's the lowest found in 16 tries with the learned potential OrbMol-v2, refined in PBE0-D3(BJ). It was followed downhill to both sides in PBE0-D3(BJ) too.", "check_against_measurements": "This kind of step is unchecked, as the check had no such case. A check on 9 measured activation energies (of β-hydride elimination from alkyls of B, Al and Ga, and of the decay of SiH4, Si2H6 and GeH4) missed its marks, as only 5 gave a saddle in PBE0. With ωB97M-V added for such saddles, 9 of the same cases give one, and ωB97M-V is off by a mean of 10 kJ/mol (6.3%), and most on Si2H6, whose saddle lies under its products. Its changes between like molecules are 83% off, and too few are clear for a verdict.", "from_the_separate_reactants_to_the_saddle_without_tunnelling": {"enthalpy_at_298_K_kJ_per_mol": {"ωB97M-V": 212.7, "PBE0-D3(BJ)": 197.5, "r²SCAN-D4": 198.1, "ωB97M(2)": 218.3, "CCSD(T)": 221.3}, "agreement": "The 5 values agree on its sign. They span 24 kJ/mol, or 11% of ωB97M-V's.", "its_parts_kJ_per_mol": {"ωB97M-V electronic energy": 224.2, "spin–orbit shift": 0.0, "PBE0-D3(BJ) zero-point energy": -5.7, "heating to 298 K": -5.9}, "PBE0-D3(BJ)_entropy_at_298_K_J_per_mol_K": -125, "ωB97M-V_Gibbs_energy_at_1_bar_kJ_per_mol": {"298 K": 250, "500 K": 275, "700 K": 300}, "D3(BJ)_dispersion's_part_of_PBE0's_value_kJ_per_mol": -6.7}, "saddle_in_PBE0-D3(BJ)": {"imaginary_wavenumber_cm⁻¹": 1237, "breaking": [{"bond": "N–H", "length_Å": 1.16, "order": 0.55}, {"bond": "Ge–H", "length_Å": 2.088, "order": 0.3}], "forming": [{"bond": "H–H", "length_Å": 1.217, "order": 0.29}, {"bond": "Ge–N", "length_Å": 1.995, "order": 0.61}], "moving_hydrogen's_intrinsic_charge_e": 0.26, "centre's_intrinsic_charge_e": 0.57, "atoms_Å": "Ge 0.000 0.000 0.000; H 1.496 -0.453 -0.046; H -0.132 1.071 -1.069; H -0.268 0.366 1.450; H -2.080 -0.104 -0.142; N -0.688 -1.793 -0.539; H -1.691 -1.219 -0.433; H -0.513 -2.544 0.122; H -0.427 -2.098 -1.472"}}, "rates": {"method": "Transition-state theory for this one path, with no tunnelling or recrossing, for a free precursor molecule in 100 Pa of the co-reactant. It's capped where the step or its reverse would outrun the collisions of hard spheres 5 Å across. Where the two bind by over about 90 kJ/mol, most of the precursor can be held as their complex, and reacts more slowly than this. It's the forward rate alone, in the high-pressure limit, so a small molecule at a reactor's pressure can be far slower, and a surface far faster. The rates aren't checked against measurements, and an error of 10 kJ/mol changes one 8-fold at 300 °C. The methods share their entropies, whose error can be tenfold too, and isn't in the spread.", "200 °C": {"log10_of_the_rate_per_s": {"ωB97M-V": -20.0, "PBE0-D3(BJ)": -18.4, "r²SCAN-D4": -18.4, "ωB97M(2)": -20.7, "CCSD(T)": -21.0}, "spread_across_methods_in_powers_of_ten": 2.6, "in_ωB97M-V": {"set_by": "the saddle", "ΔH_kJ_per_mol": 213, "log10_of_the_prefactor_of_exp(−ΔH/RT)_per_s": 3.5}}, "300 °C": {"log10_of_the_rate_per_s": {"ωB97M-V": -15.8, "PBE0-D3(BJ)": -14.4, "r²SCAN-D4": -14.5, "ωB97M(2)": -16.4, "CCSD(T)": -16.6}, "spread_across_methods_in_powers_of_ten": 2.2, "in_ωB97M-V": {"set_by": "the saddle", "ΔH_kJ_per_mol": 214, "log10_of_the_prefactor_of_exp(−ΔH/RT)_per_s": 3.7}}, "400 °C": {"log10_of_the_rate_per_s": {"ωB97M-V": -12.9, "PBE0-D3(BJ)": -11.7, "r²SCAN-D4": -11.7, "ωB97M(2)": -13.3, "CCSD(T)": -13.5}, "spread_across_methods_in_powers_of_ten": 1.9, "in_ωB97M-V": {"set_by": "the saddle", "ΔH_kJ_per_mol": 215, "log10_of_the_prefactor_of_exp(−ΔH/RT)_per_s": 3.8}}}, "species": [{"species": "GeH4", "name": "germane", "formula": "H4Ge", "spin": "singlet", "starts_relaxed": {"by the learned potential": 16, "by DFT, until clearly higher": 3}, "in_PBE0-D3(BJ)": {"bonds_to_the_centre": [{"ligand": "H", "count": 4, "distances_Å": {"Ge–H": 1.525}, "bond_order": 0.98, "relaxed_force_constant_N_per_m": 272, "ligand's_intrinsic_charge_e": -0.08}], "angles_degrees": {"H–Ge–H": [109, 110]}, "centre's_charge_e": {"intrinsic": 0.33, "Bader": 1.37}, "dipole_moment_D": 0.0, "highest_filled_level_eV": -9.63, "orbital_gap_eV": 9.37, "zero_point_energy_kJ_per_mol": 77.8, "entropy_at_298_K_J_per_mol_K": 217, "strongest_harmonic_infrared_bands_[cm⁻¹,km/mol]": [[822, 287], [2170, 375]], "atoms_Å": "Ge 0.000 0.000 0.000; H 1.116 -0.824 -0.632; H 0.448 1.453 0.119; H -0.317 -0.553 1.386; H -1.247 -0.076 -0.874"}}, {"species": "NH3", "name": "ammonia", "formula": "H3N", "smiles": "N", "spin": "singlet"}, {"species": "GeH3(NH2)", "name": "aminogermane", "formula": "H5GeN", "spin": "singlet", "starts_relaxed": {"by the learned potential": 24, "by DFT, until clearly higher": 3}, "in_PBE0-D3(BJ)": {"bonds_to_the_centre": [{"ligand": "H", "count": 1, "distances_Å": {"Ge–H": 1.538}, "bond_order": 0.91, "relaxed_force_constant_N_per_m": 255, "ligand's_intrinsic_charge_e": -0.13}, {"ligand": "H", "count": 2, "distances_Å": {"Ge–H": 1.526}, "bond_order": 0.96, "relaxed_force_constant_N_per_m": 272, "ligand's_intrinsic_charge_e": -0.1}, {"ligand": "NH2", "count": 1, "distances_Å": {"Ge–N": 1.839}, "bond_order": 0.92, "relaxed_force_constant_N_per_m": 316, "ligand's_intrinsic_charge_e": -0.33}], "angles_degrees": {"H–Ge–H": [109, 111], "H–Ge–N": [107, 114]}, "centre's_charge_e": {"intrinsic": 0.65, "Bader": 1.6}, "dipole_moment_D": 1.08, "highest_filled_level_eV": -7.36, "orbital_gap_eV": 6.99, "zero_point_energy_kJ_per_mol": 128.3, "entropy_at_298_K_J_per_mol_K": 275, "strongest_harmonic_infrared_bands_[cm⁻¹,km/mol]": [[642, 102], [862, 77], [888, 120], [2097, 167], [2164, 211]], "atoms_Å": "Ge 0.000 0.000 0.000; H -0.265 -1.321 -0.742; H -1.312 0.769 0.130; H 0.593 -0.310 1.372; N 1.188 1.117 -0.851; H 0.873 1.419 -1.762; H 2.109 0.715 -0.960"}}, {"species": "H2", "name": "hydrogen", "formula": "H2", "smiles": "[H][H]", "spin": "singlet"}], "run_times": ["search over shapes, conformers and spins, with the learned potential OrbMol-v2, 4 runs (2 to 7 atoms): 10 to 27 s each on 4 vCPUs (AMD EPYC).", "PBE0-D3(BJ) relaxations and vibrations, in the DFT code, 4 runs (2 to 7 atoms): 3 to 69 s each on 4 vCPUs (AMD EPYC).", "single points in four functionals, with PBE0's charges and bond orders, in the DFT code, 5 runs (2 to 9 atoms): 10 to 41 s each on 4 vCPUs (AMD EPYC).", "CCSD(T) in a triple-zeta basis, and MP2 in a quadruple-zeta one, in the DFT code, 3 runs (2 to 5 atoms): 3 to 5 s each on 4 vCPUs (AMD EPYC).", "CCSD(T) in a triple-zeta basis, and MP2 in a quadruple-zeta one, in the DFT code, 2 runs (7 to 9 atoms): 5 to 10 s each on 8 vCPUs (AMD EPYC).", "search for the saddle point, with the learned potential OrbMol-v2 (9 atoms): 60 s on 4 vCPUs (AMD EPYC).", "PBE0-D3(BJ) saddle search and vibrations, in the DFT code (9 atoms): 76 s on 4 vCPUs (AMD EPYC)."]}